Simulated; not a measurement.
{"material": "Cd(0001) on Si₂N₂O(110) (sinoite structure)", "family": "metal films on covalent crystals", "design": {"metal": "Cd(0001)", "substrate": "Si2N2O(110)"}, "interface": "Cd(0001) on Si₂N₂O(110) (sinoite structure)", "metal_structure": "hcp", "model": "A clean film on a clean face, at 0 K. It is strained to a common cell with at least six of its atoms to a layer, and never to a smaller one or a multiple of that, even where the two lattices match, so it usually meets the face at many different sites. The work of adhesion is the work to part them, or twice the metal's surface energy if that is less. The contact angle follows from it by the Young–Dupré equation.", "method": "r²SCAN+rVV10 with PAW at 450 eV, in the DFT code. The learned potential PET-MAD searched for the face's reconstruction and the film's placing, and DFT relaxed the lowest that it found, with the ceramic's lower half held and the film's outer layers rigid. There is no dipole correction. Each material's crystal and surface energy, and an insulator's band edges, were calculated once beforehand, and aren't among this design's timed runs.", "check_against_measurements": {"summary": "This method failed its check. The work of adhesion was compared with published wetting, mostly read at second hand. Nearly all is of liquid drops, whose works were divided by 0.78, the median ratio of the liquids' measured tensions to the calculated surface energies. On 27 pairs, changes were 0.65 J/m² off, where 0.45 was allowed and predicting none gives 0.61, and the values were 0.7 J/m² too high on average, perhaps because the measured faces were oxidised. Changes of metal on one crystal were 0.44 off, against 0.70, and changes of crystal 0.92, against 0.36. The angle was not scored, and the height and the barrier are unchecked. Only six of the listed crystals were compared, and no film of Sb, Bi or a compound.", "properties": {}}, "work_of_adhesion_J_per_m2": 0.89, "work_to_part_J_per_m2": 0.89, "work_to_part_before_sides_relax_J_per_m2": 1.74, "work_to_part_by_PET_MAD_J_per_m2": 0.62, "given_back_as_sides_relax_J_per_m2": {"film": 0.23, "ceramic": 0.62}, "contact_angle_degrees": 20, "metal_surface_energy_J_per_m2": 0.46, "ceramic_surface_energy_mean_of_both_faces_J_per_m2": 2.17, "first_layer_above_highest_ceramic_atom_angstrom": 2.15, "first_layer_to_nearest_ceramic_atom": {"Cd–N": {"least_angstrom": 2.25, "mean_angstrom": 2.93, "film_atoms": 10, "film_atoms_near_the_least": 4, "near_means_within_angstrom": 0.35}, "Cd–Si": {"least_angstrom": 2.81, "mean_angstrom": 3.03, "film_atoms": 10, "film_atoms_near_the_least": 9, "near_means_within_angstrom": 0.35}, "Cd–O": {"least_angstrom": 2.89, "mean_angstrom": 3.45, "film_atoms": 10, "film_atoms_near_the_least": 3, "near_means_within_angstrom": 0.35}}, "in_the_top_angstrom_of_a_cell_of_the_bare_face": "1 N, 1 Si and 1 O", "area_angstrom2": 75.8, "film_principal_strains": [0.0136, -0.0208], "angle_as_laid_between_film_shortest_in_plane_bond_and_face_shortest_repeat_degrees": 0.0, "k_mesh": [5, 2, 1], "electron_barrier_with_HSE06_edges_eV": 3.9, "ceramic_HSE06_gap_on_its_mesh_eV": 6.68, "barrier_range_over_the_middle_atoms_eV": 0.34, "barrier_definition": "The bulk's HSE06 conduction edge, lined up on the electrostatic potential at the slab's middle atoms, less the slab's r²SCAN+rVV10 Fermi level. The range is the span of those atoms' line-ups. That span is between single sites of a thin, relaxed slab, and isn't the mean's error. In 173 test designs the innermost atoms alone moved the mean by at most about 0.25 eV.", "bulk_HSE06_and_r2SCAN_edges_seconds_on_16_CPUs": 11, "crystals": ["Si₂N₂O is indexed in Cmc21, with a = 8.867 Å, b = 5.481 Å, c = 4.845 Å, as DFT relaxed it. It started from the Crystallography Open Database's entry 2000185, which PET-MAD relaxed first."], "structure_relaxed_by_PET_MAD": {"cell_angstrom": [[0.0, 5.212, 0.0], [-14.535, 0.0, 0.0], [0.0, 0.0, 29.686]], "elements": ["N", "N", "N", "Si", "Si", "Si", "O", "O", "O", "N", "N", "N", "Si", "Si", "Si", "Si", "Si", "Si", "N", "N", "N", "O", "O", "O", "Si", "Si", "Si", "N", "N", "N", "N", "N", "N", "Si", "Si", "Si", "O", "O", "O", "N", "N", "N", "Si", "Si", "Si", "Si", "Si", "Si", "N", "N", "N", "O", "O", "O", "Si", "Si", "Si", "N", "N", "N", "Cd", "Cd", "Cd", "Cd", "Cd", "Cd", "Cd", "Cd", "Cd", "Cd", "Cd", "Cd", "Cd", "Cd", "Cd", "Cd", "Cd", "Cd", "Cd", "Cd", "Cd", "Cd", "Cd", "Cd", "Cd", "Cd", "Cd", "Cd", "Cd", "Cd", "Cd", "Cd", "Cd", "Cd", "Cd", "Cd", "Cd", "Cd", "Cd", "Cd"], "positions_angstrom": [[-8.956, 3.495, 5.5], [-4.111, 3.495, 5.5], [-13.801, 3.495, 5.5], [-7.454, 3.856, 5.913], [-2.609, 3.856, 5.913], [-12.299, 3.856, 5.913], [-6.872, 0.126, 6.029], [-2.026, 0.126, 6.029], [-11.716, 0.126, 6.029], [-6.505, 2.692, 6.653], [-1.66, 2.692, 6.653], [-11.35, 2.692, 6.653], [-4.81, 2.925, 6.9], [-14.5, 2.925, 6.9], [-9.655, 2.925, 6.9], [-7.26, 1.242, 7.186], [-2.415, 1.242, 7.186], [-12.105, 1.242, 7.186], [-8.94, 1.427, 7.472], [-4.095, 1.427, 7.472], [-13.785, 1.427, 7.472], [-9.468, 4.005, 8.137], [-4.623, 4.005, 8.137], [-14.313, 4.005, 8.137], [-4.847, 0.339, 8.589], [-0.002, 0.339, 8.589], [-9.692, 0.339, 8.589], [-6.523, 0.718, 8.65], [-1.678, 0.718, 8.65], [-11.368, 0.718, 8.65], [-8.936, 0.539, 10.128], [-4.095, 0.515, 10.138], [-13.792, 0.544, 10.126], [-7.264, 0.926, 10.204], [-2.425, 0.921, 10.199], [-12.118, 0.939, 10.185], [-7.046, 2.456, 10.714], [-2.232, 2.471, 10.648], [-11.881, 2.478, 10.642], [-6.511, 5.055, 11.337], [-1.674, 5.06, 11.354], [-11.367, 5.073, 11.301], [-4.831, 5.258, 11.62], [-14.517, 5.262, 11.604], [-9.692, 5.287, 11.603], [-7.257, 3.58, 11.888], [-2.395, 3.549, 11.871], [-12.094, 3.584, 11.824], [-8.932, 3.862, 12.2], [-4.072, 3.831, 12.23], [-13.777, 3.816, 12.152], [-9.392, 1.255, 12.706], [-4.498, 1.212, 12.741], [-14.121, 1.185, 12.719], [-4.884, 2.716, 13.27], [0.018, 2.692, 13.226], [-9.774, 2.764, 13.236], [-6.527, 3.057, 13.337], [-1.642, 2.941, 13.262], [-11.407, 3.1, 13.283], [-3.508, 4.119, 15.638], [-4.946, 1.6, 16.069], [-6.43, 4.431, 15.337], [-7.782, 1.686, 14.959], [-9.282, 4.153, 15.741], [-10.745, 1.431, 15.966], [-12.251, 4.283, 14.999], [-13.68, 1.687, 15.756], [-15.128, 4.359, 15.718], [-2.359, 1.332, 14.64], [-3.367, 0.799, 18.619], [-4.842, 3.436, 18.578], [-6.322, 0.795, 18.701], [-7.7, 3.376, 18.152], [-9.185, 0.798, 18.646], [-10.674, 3.417, 18.361], [-12.135, 0.801, 18.708], [-13.576, 3.434, 18.512], [-15.034, 0.825, 18.485], [-1.958, 3.376, 18.21], [-3.378, 4.273, 21.401], [-4.831, 1.667, 21.401], [-6.285, 4.273, 21.401], [-7.738, 1.667, 21.401], [-9.192, 4.273, 21.401], [-10.645, 1.667, 21.401], [-12.098, 4.273, 21.401], [-13.552, 1.667, 21.401], [-15.006, 4.273, 21.401], [-1.924, 1.667, 21.401], [-3.378, 0.798, 24.186], [-4.831, 3.404, 24.186], [-6.285, 0.798, 24.186], [-7.738, 3.404, 24.186], [-9.192, 0.798, 24.186], [-10.645, 3.404, 24.186], [-12.098, 0.798, 24.186], [-13.552, 3.404, 24.186], [-15.006, 0.798, 24.186], [-1.924, 3.404, 24.186]]}, "structure_relaxed_by_DFT": {"cell_angstrom": [[0.0, 5.212, 0.0], [-14.535, 0.0, 0.0], [0.0, 0.0, 29.686]], "elements": ["N", "N", "N", "Si", "Si", "Si", "O", "O", "O", "N", "N", "N", "Si", "Si", "Si", "Si", "Si", "Si", "N", "N", "N", "O", "O", "O", "Si", "Si", "Si", "N", "N", "N", "N", "N", "N", "Si", "Si", "Si", "O", "O", "O", "N", "N", "N", "Si", "Si", "Si", "Si", "Si", "Si", "N", "N", "N", "O", "O", "O", "Si", "Si", "Si", "N", "N", "N", "Cd", "Cd", "Cd", "Cd", "Cd", "Cd", "Cd", "Cd", "Cd", "Cd", "Cd", "Cd", "Cd", "Cd", "Cd", "Cd", "Cd", "Cd", "Cd", "Cd", "Cd", "Cd", "Cd", "Cd", "Cd", "Cd", "Cd", "Cd", "Cd", "Cd", "Cd", "Cd", "Cd", "Cd", "Cd", "Cd", "Cd", "Cd", "Cd", "Cd"], "positions_angstrom": [[-8.956, 3.495, 5.5], [-4.111, 3.495, 5.5], [-13.801, 3.495, 5.5], [-7.454, 3.856, 5.913], [-2.609, 3.856, 5.913], [-12.299, 3.856, 5.913], [-6.872, 0.126, 6.029], [-2.026, 0.126, 6.029], [-11.716, 0.126, 6.029], [-6.505, 2.692, 6.653], [-1.66, 2.692, 6.653], [-11.35, 2.692, 6.653], [-4.81, 2.925, 6.9], [-14.5, 2.925, 6.9], [-9.655, 2.925, 6.9], [-7.26, 1.242, 7.186], [-2.415, 1.242, 7.186], [-12.105, 1.242, 7.186], [-8.94, 1.427, 7.472], [-4.095, 1.427, 7.472], [-13.785, 1.427, 7.472], [-9.468, 4.005, 8.137], [-4.623, 4.005, 8.137], [-14.313, 4.005, 8.137], [-4.847, 0.339, 8.589], [-0.002, 0.339, 8.589], [-9.692, 0.339, 8.589], [-6.523, 0.718, 8.65], [-1.678, 0.718, 8.65], [-11.368, 0.718, 8.65], [-8.938, 0.545, 10.127], [-4.097, 0.522, 10.135], [-13.79, 0.546, 10.121], [-7.268, 0.946, 10.204], [-2.428, 0.938, 10.198], [-12.118, 0.952, 10.189], [-7.044, 2.479, 10.699], [-2.243, 2.495, 10.628], [-11.876, 2.49, 10.648], [-6.514, 5.076, 11.332], [-1.674, 5.077, 11.344], [-11.367, 5.082, 11.298], [-4.834, 5.277, 11.622], [-14.516, 5.268, 11.599], [-9.694, 5.301, 11.609], [-7.262, 3.601, 11.877], [-2.405, 3.57, 11.858], [-12.094, 3.598, 11.832], [-8.935, 3.872, 12.199], [-4.077, 3.848, 12.227], [-13.779, 3.821, 12.149], [-9.406, 1.268, 12.706], [-4.511, 1.235, 12.73], [-14.122, 1.195, 12.703], [-4.896, 2.735, 13.269], [0.0, 2.694, 13.212], [-9.773, 2.776, 13.252], [-6.536, 3.095, 13.335], [-1.652, 2.967, 13.25], [-11.4, 3.146, 13.3], [-3.541, 4.208, 15.667], [-4.972, 1.645, 15.999], [-6.475, 4.5, 15.291], [-7.824, 1.809, 15.061], [-9.292, 4.303, 15.757], [-10.785, 1.566, 15.911], [-12.185, 4.332, 15.085], [-13.695, 1.677, 15.687], [-15.142, 4.367, 15.626], [-2.312, 1.438, 14.765], [-3.355, 0.701, 18.556], [-4.815, 3.345, 18.577], [-6.312, 0.698, 18.614], [-7.653, 3.284, 18.016], [-9.175, 0.758, 18.475], [-10.663, 3.373, 18.364], [-12.125, 0.741, 18.624], [-13.583, 3.353, 18.46], [-15.029, 0.721, 18.455], [-1.937, 3.24, 17.999], [-3.39, 4.237, 21.259], [-4.844, 1.631, 21.259], [-6.297, 4.237, 21.259], [-7.751, 1.631, 21.259], [-9.204, 4.237, 21.259], [-10.658, 1.631, 21.259], [-12.111, 4.237, 21.259], [-13.564, 1.631, 21.259], [-15.018, 4.237, 21.259], [-1.937, 1.631, 21.259], [-3.39, 0.762, 24.044], [-4.844, 3.368, 24.044], [-6.297, 0.762, 24.044], [-7.751, 3.368, 24.044], [-9.204, 0.762, 24.044], [-10.658, 3.368, 24.044], [-12.111, 0.762, 24.044], [-13.564, 3.368, 24.044], [-15.018, 0.762, 24.044], [-1.937, 3.368, 24.044]]}, "run_times": ["search of a film's placings with PET-MAD (100 atoms): 103 s on 16 vCPUs (AMD EPYC).", "r²SCAN+rVV10 relaxation of a slab, 5 runs (40 to 100 atoms): 24 to 523 s each on 16 vCPUs (AMD EPYC, Intel Xeon).", "r²SCAN+rVV10 levels of a slab (100 atoms): 262 s on 16 vCPUs (Intel Xeon)."]}